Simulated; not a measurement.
{"formula": "YAg3Ti4O12", "space_group": "Im-3", "property": "magnetic moments under pressure", "method": {"name": "r²SCAN, from cells of slightly less and more volume with the shape and atoms relaxed, at 0 K", "program": "dft", "known_error": "In our tests of r²SCAN on three strongly magnetic metals, the net moment's fall with pressure was within 12% of the measured one in two of them, but three times too small in YFe₂, and in 29 crystals whose d ln m/d ln V was 1 or more, another meta-GGA found no magnetic order in half, and typically differed by a factor of two in the rest."}, "notes": ["The remaining notes are on the crystal's structure and ground state.", "Without a U, r²SCAN can turn an insulating oxide or halide with moments into a metal.", "r²SCAN can give a metal moments that are too large, or that the real one lacks, and can choose the wrong order."], "values": {"log_moment_slope_with_log_volume": 0.34, "hydrostatic_bulk_modulus_GPa": 213}, "structure": {"cell": {"a": 7.594}, "sites": [["Ag", "6b", 0, 0.5, 0.5], ["Y", "2a", 0, 0, 0], ["Ti", "8c", 0.25, 0.25, 0.25], ["O", "24g", 0, 0.1917, 0.2805]], "relaxed_in": "r²SCAN", "starting_structure": "a calculated one from the Open Quantum Materials Database"}, "ground_state": {"method": "r²SCAN", "program": "dft", "energy_above_hull_meV_per_atom": 44, "magnetic_order": "ferromagnetic"}, "notes_on_the_results": {"notes": ["With 2% less and more volume (steps of 0.02 in ln V), and the shape and atoms relaxed, in the same magnetic order, the pressure changes by +4.46 and −4.07 GPa, which is a bulk modulus of 213 GPa.", "The integral of the spin density's size, which is 0.11 μB per atom, changes by −0.65% when squeezed and by +0.73% when stretched, so d ln m/d ln V is 0.34. The net moment doesn't change.", "The remaining notes are on the crystal's structure and ground state.", "The ground state's Fermi level lies about 0.4 eV below a gap of about 0.8 eV, with 2 holes between them for every 20 atoms."]}, "run_times": {"this_property": ["r²SCAN relaxation in a fixed cell, 3 runs (20 atoms, 8×8×8 k-mesh, spin-polarised): from 16 s (1 step) to 27 s (3 steps) on 16 vCPUs (Intel Xeon), summing to 66 s."]}}